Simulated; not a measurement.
{"formula": "CaLa2F8", "space_group": "C2/m", "property": "orbital make-up of the electronic states", "method": {"name": "r²SCAN, with Löwdin's projections of the states", "program": "our DFT code", "known_error": "In our tests on 61 crystals, our DFT code and VASP agreed within 0.05 eV on a centre and 1 point on a share nine times in ten, but another choice of orbitals often changes a share by 10 to 60% of itself, and typically moves a centre by 0.1 eV, or by 0.3 for an early metal's d and 0.7 for a metal's p."}, "notes": ["Our DFT code projects the states on free atoms' orbitals, made orthogonal by Löwdin's method, and our own script averages over energy, so counts and shares are approximate.", "A shell's centre is the mean energy of the middle 80% of its filled states, over all its element's atoms, and its marks are the means around their 10% and 90% points. Its count includes its share of the bonds, so a formally empty shell has one too.", "What a shell has below the lowest energy that is counted, as in the 2s bands of N, O and F, is left out, so its count can be short.", "Energies are from the valence-band top, and states are counted down to −12 eV. A shell may have gaps between its marks, so its centre is a mean and needn't be a level. Weight in a distant band can pull a mark far out, and the centre too.", "The shares of the highest filled and the lowest empty state are means over any states that are degenerate with them. Those within 0.3 eV can differ, since a flatter band nearby can outweigh that state.", "The rest of the states lies in shells that aren't named, such as most elements' outer s, or in no orbital, as between the atoms. Most metals' empty p shells aren't projected on, so their neighbours' counts and shares take in part of that weight.", "The empty d shell of Ca is projected on for the shares, and not for the counts.", "The d shells of Ca and La are wide enough to take in part of the neighbours' states, so their weight in the filled states can be too high.", "The f shell of La is empty in the free atom, so its count is mixed in from other states, and its weight in the filled states depends much on the projection.", "r²SCAN puts the empty f levels of La too low, so their share of the lowest empty states can be too high.", "The remaining notes are on the crystal's structure and ground state.", "The gap of a halide in r²SCAN is typically 25 to 35% too narrow, by our tests."], "values": {"filled_shells": {"La 5d": {"electrons_per_atom": 0.9, "centre_eV": -2.14, "lower_mark_eV": -2.9, "upper_mark_eV": -0.9}, "La 4f": {"electrons_per_atom": 0.2, "centre_eV": -1.36, "lower_mark_eV": -2.4, "upper_mark_eV": -0.4}, "F 2p": {"electrons_per_atom": 5.6, "centre_eV": -1.33, "lower_mark_eV": -2.5, "upper_mark_eV": -0.3}}, "shares_within_0.3_eV_of_the_valence_band_top_percent": {"F 2p": 98, "the rest": 1}, "shares_within_0.3_eV_of_the_conduction_band_bottom_percent": {"La 4f": 97, "La 5d": 1, "F 2p": 1}, "shares_of_the_highest_filled_state_percent": {"F 2p": 99, "the rest": 1}, "shares_of_the_lowest_empty_state_percent": {"La 4f": 99}}, "structure": {"cell": {"a": 14.123, "b": 4.007, "c": 5.624, "beta": 111.75}, "sites": [["Ca", "2a", 0, 0, 0], ["La", "4i", 0.3327, 0, 0.3287], ["F", "4i", 0.0959, 0, 0.4321], ["F", "4i", 0.1662, 0, 0.9574], ["F", "4i", 0.2879, 0, 0.6953], ["F", "4i", 0.4791, 0, 0.2151]], "relaxed_in": "r²SCAN", "starting_structure": "a calculated one from the Alexandria database"}, "ground_state": {"method": "r²SCAN", "program": "our DFT code", "energy_above_hull_meV_per_atom": 32, "magnetic_order": "none"}, "run_times": {"this_property": ["Our DFT code, r²SCAN single point with density of states, 2 runs (11 atoms, 245 k-points, 2,475-point k-mesh for the density of states): 28 to 32 s each on 16 vCPUs (AMD EPYC).", "Of these, the runs added for the analysis of the shells (methods run: r²SCAN) used 7.5 vCPU-minutes.", "Of these, the runs added for the analysis of the band edges (methods run: r²SCAN) used 8.5 vCPU-minutes.", "A calculation may also rest on runs that weren't added for it."]}}